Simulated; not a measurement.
{"formula": "K4Pu3TiTe8", "space_group": "R-3m", "property": "electric field gradients and quadrupole couplings", "method": {"name": "r²SCAN+rVV10", "program": "dft", "known_error": "In our tests on 74 crystals, none a known magnet or with a U, 83 quadrupole couplings lay typically 10% from the measured ones, but small ones can be far off, and in four salts with nearly degenerate d orbitals Fe's Mössbauer splittings were mostly 1.6 to 3 times too large."}, "notes": ["The gradients are for atoms at rest. Vzz is the tensor's principal value of largest size. A coupling is the size of eQVzz/h, for the isotope's tabulated quadrupole moment Q (Stone, IAEA, INDC(NDS)-0833, 2021). A site's number counts its element's sites in the structure's order.", "Spin–orbit coupling is left out, which can move the gradients at and beside Pu and Te. In our tests it moved some heavy elements' by next to nothing, and Bi's in Bi₂Se₃ by over half.", "The remaining notes are on the crystal's structure and ground state.", "A partly filled 5f shell has several states in r²SCAN, and a calculation can end in one that is up to 0.1 eV per atom above the lowest, with another gap and another ranking of the magnetic orders.", "Spin–orbit coupling, which is left out, splits the 5f bands of plutonium, and may change the band gap markedly.", "Without a U, the gap in r²SCAN+rVV10 of a compound with moments on an open d shell can be several times too narrow.", "r²SCAN+rVV10 can choose the wrong magnetic order, or give one to a crystal that really has none."], "caution": "The crystal's structure or ground state is in some doubt; see the notes after the results.", "structure": {"cell": {"a": 8.959, "c": 24.188}, "sites": [["K", "3a", 0, 0, 0], ["K", "9e", 0.5, 0, 0], ["Pu", "9d", 0.5, 0, 0.5], ["Ti", "3b", 0, 0, 0.5], ["Te", "6c", 0, 0, 0.2395], ["Te", "18h", 0.1563, 0.8437, 0.5684]], "relaxed_in": "r²SCAN+rVV10", "starting_structure": "a calculated one from the Alexandria database"}, "values": {"sites": {"K1": {"Vzz_1e21_V_per_m2": -0.7, "asymmetry": 0.18, "isotope": "39K", "quadrupole_coupling_size_MHz": 1.02, "highest_NQR_line_MHz": 0.512}, "K2": {"Vzz_1e21_V_per_m2": -1.02, "asymmetry": 0.38, "isotope": "39K", "quadrupole_coupling_size_MHz": 1.49, "highest_NQR_line_MHz": 0.762}, "Pu": {"Vzz_1e21_V_per_m2": null}, "Ti": {"Vzz_1e21_V_per_m2": 6.67, "asymmetry": 0.04, "Vzz_axis": "at 46° to its shortest bond (to Te)", "isotope": "49Ti", "quadrupole_coupling_size_MHz": 39.8, "highest_NQR_line_MHz": 8.53}, "Te1": {"Vzz_1e21_V_per_m2": 2.0, "asymmetry": 0.17}, "Te2": {"Vzz_1e21_V_per_m2": 12.0, "asymmetry": 0.2}}}, "ground_state": {"method": "r²SCAN+rVV10", "program": "dft", "energy_above_hull_meV_per_atom": 16, "magnetic_order": "ferromagnetic", "kind_of_order_is_decided_in_this_method": false}, "notes_on_the_results": {"notes": ["In 10²¹ V/m², Vzz comes out as +7.53 (asymmetry 0.77) at Pu. That isn't given as a value, since the f shell may be partly filled, and this calculation can't be relied on for which of its orbitals are filled.", "The gradients are those of the magnetic state, whose order, uneven filling of the orbitals or slight distortion can give a site a gradient or an asymmetry that the structure's symmetry forbids. Where it makes a site's atoms differ, the largest is given. Vzz runs from −1.02 to −0.97 at K2 and from −4.28 to +7.53 at Pu. An NQR line leaves out the hyperfine field of that order, which would split it.", "The remaining notes are on the crystal's structure and ground state.", "The ground state's moments on plutonium are the spins alone, without the orbital moments that spin–orbit coupling brings. The real moments on plutonium, and their order, may be quite different, or they may vanish.", "The magnetic order is undecided, since an order that lay near or below parallel spins in rougher runs has no final run on this structure.", "A distortion to a lower symmetry shifts atoms by up to 0.01 Å, which is averaged out in the structure that is given."]}, "run_times": {"this_property": ["r²SCAN+rVV10 single point with electric field gradients (16 atoms, 72 k-points, spin-polarised): 3.6 min on 16 vCPUs (Intel Xeon)."]}}